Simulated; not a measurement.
{"formula": "Sr3AlP3", "space_group": "Cmce", "property": "point defect", "of": {"defect": "S on P's site", "site": ["P", "16g", 0.1576, 0.2004, 0.6189]}, "method": {"name": "HSE06 supercell at one k-point, with the atoms held where r²SCAN+rVV10 left them after a search in PBEsol, and corrected for its size", "program": "VASP 6.6.1, with our DFT code for the band gap and the permittivities, and pydefect 0.10.1 for the correction"}, "notes": ["Only the nearest neighbours are listed, so longer bonds may be left out.", "A shallow level's depth isn't the hybrid's own, since the model takes its mass and permittivity from the study in r²SCAN.", "The remaining notes are on the crystal's structure and ground state.", "The gap in r²SCAN+rVV10 is typically 20 to 30% too narrow, by our tests."], "caution": "Some of these results are doubtful; see the notes after them.", "values": {"host_band_gap_eV": 1.79, "stable_charges": [1, 0], "further_charges_may_be_stable": true, "transition_levels": [{"charges": "+1/0", "above_valence_band_eV": 1.76, "below_conduction_band_eV": 0.03, "kind": "shallow donor"}]}, "structure": {"cell": {"a": 18.642, "b": 6.435, "c": 12.372}, "sites": [["Sr", "8f", 0, 0.1688, 0.1529], ["Sr", "16g", 0.1772, 0.1848, 0.8684], ["Al", "8d", 0.4159, 0, 0], ["P", "8f", 0, 0.2075, 0.4003], ["P", "16g", 0.1576, 0.2004, 0.6189]], "relaxed_in": "r²SCAN+rVV10", "starting_structure": "a calculated one from the Alexandria database"}, "ground_state": {"method": "r²SCAN+rVV10", "program": "our DFT code", "energy_above_hull_meV_per_atom": 0, "magnetic_order": "none"}, "notes_on_the_results": {"notes": ["Charges from +1 to −1 were calculated, in a supercell of 56 atoms whose images lie 9.9 Å apart. There, at one mean-value k-point, away from Γ, VASP relaxed ten defect structures with PBEsol, and then, with r²SCAN+rVV10, the best at each charge that the defect held. A relaxation stops, often at its first step in the second functional, once it is predicted to gain under 4 meV more in the first or 8 meV in the second, and that gain is counted. One that runs out of steps may have up to 50 meV left. The size correction (after Kumagai and Oba) uses a static permittivity of 14.5 to 16.3 by axis. Of two sites it is on the one that is lowest at a charge of +1, by 0.37 eV in PBEsol. Its other charges were started only there, and on another site its levels may differ.", "VASP then ran HSE06 on two of the defect's structures and on the perfect cell, with the atoms held. Those are the states that were stable in r²SCAN or might become so, and the hybrid hasn't tested any other charge. The valence-band top is the perfect cell's highest level, moved by r²SCAN's step from its k-point to the true top, and the gap of 1.8 eV is HSE06's by our DFT code.", "As the Fermi level rises through the gap, the defect's charge goes from +1 to 0. (+1/0) is shallow: no deeper state of its electron was found, and a hydrogen-like model with a calculated band mass of 0.6 free-electron masses binds it by roughly 0.034 eV. No negative state was found to be stable in the gap.", "Counting from the valence-band top, the study from r²SCAN+rVV10's energies, in the same gap, has (+1/0) shallow, about 0.034 eV from the conduction-band bottom by a hydrogen-like model.", "At a charge of +1, it has 1 Al at 2.40 Å and 6 Sr at 3.10 to 3.43 Å, where P had 1 Al at 2.39 Å and 6 Sr at 3.08 to 3.34 Å.", "In HSE06 some of the charge is in a band at a charge of 0, so that state is left out.", "At a charge of −1 the extra electrons spread widely from each of the search's usual starting structures that settled in PBEsol, whose conduction band lies too low. So three distorted starting structures were relaxed again at a k-point where that band lies 0.27 eV higher. None gave a settled structure with those electrons localised in the gap. A DX centre isn't ruled out.", "These further numbers aren't settled. A state at a charge of 0 isn't counted, since some of the charge is in a band. If it is counted, then by HSE06's own states, at +1 and 0, (+1/0) lies 0.20 eV inside the conduction band. The energy of so spread an electron depends on the cell. At its one k-point, the perfect crystal's lowest empty level lies 0.45 eV above the conduction-band bottom, and the electron gains up to 0.09 eV by exchange with itself.", "The remaining notes are on the crystal's structure and ground state.", "Learned potentials relaxed some other structures of this formula and put them higher, and DFT didn't calculate them, so one may still be lower."], "on_the_method": {"known_error": "Twenty donors' levels were 0.13 eV from measured ones on average, but the eight deeper than 0.1 eV were 0.3 off and the worst 1.2."}}, "run_times": {"this_property": ["Our DFT code, r²SCAN single point (28 atoms, 12 k-points): 15 s on 4 vCPUs (AMD EPYC).", "Our DFT code, r²SCAN single point (28 atoms, 48 k-points): 19 s on 16 vCPUs (AMD EPYC).", "Our DFT code, r²SCAN single point with band energies (28 atoms, 12 k-points, bands at 31 k-points): 17 s on 16 vCPUs (AMD EPYC).", "Our DFT code, r²SCAN single point with band energies (28 atoms, 12 k-points, bands at 4 k-points): 19 s on 4 vCPUs (AMD EPYC).", "Our DFT code, HSE06 single point (28 atoms, 12 k-points): 90 s on 32 vCPUs (AMD EPYC).", "Our DFT code, r²SCAN single point with band energies (28 atoms, 45 k-points, bands at 4 k-points): 10 s on 16 vCPUs (AMD EPYC).", "Our DFT code, r²SCAN DFPT Γ-point phonons, permittivity and Born charges with their ground state (28 atoms, 45 k-points, further k-points of its own for the field's response): 3.6 min on 16 vCPUs (AMD EPYC).", "pydefect, finite-size charge corrections, 10 runs: 2 to 4 s each on 4 vCPUs, summing to 29 s.", "Its runs, timed or not, include those on the perfect crystal, and the semilocal search for the defect's structures."]}}